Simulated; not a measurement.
{"formula": "HfTiO4", "space_group": "I4_1/a", "property": "effective masses", "method": {"name": "r²SCAN without spin–orbit coupling or phonons, as the bare bands' conductivity masses, averaged over each edge's carriers at 300 K", "program": "The DFT code and BoltzTraP2 26.3.1"}, "notes": ["A carrier's mass is the harmonic mean over directions.", "The distance to the next band is the least at one k-point, among the states within 0.1 eV of the edge.", "Values are capped at 50 mₑ. A heavier mass is only rough, and the interpolation's noise can make it far too light.", "Coordinates of k are in the reciprocal axes of the conventional cell.", "The remaining notes are on the crystal's structure and ground state.", "In a wide-gap oxide of Ti, V, Nb, Ta, Mo or W, the gap in r²SCAN is typically 0 to 15% below the measured edge of absorption, by our tests."], "caution": "Some of these results are doubtful; see the notes after them.", "values": {"electron_mass_mₑ": 3.0, "electron_masses_by_direction_mₑ": {"in the ab plane": 2.0, "along c": "over 50"}, "electron_density_of_states_mass_mₑ": 9.3, "effective_density_of_conduction_states_at_300_K_per_cm3": 7.1e+20, "conduction_bottom_at": "near k = (0.53, 0.47, 0.06)", "distance_to_the_next_conduction_band_eV": 0.0, "hole_mass_mₑ": 2.3, "hole_masses_by_direction_mₑ": {"in the ab plane": 1.9, "along c": 3.6}, "hole_density_of_states_mass_mₑ": 3.4, "effective_density_of_valence_states_at_300_K_per_cm3": 1.6e+20, "valence_top_at": "zone-boundary point k = (0, 0, 1)", "distance_to_the_next_valence_band_eV": 0.0}, "structure": {"origin_choice": 2, "cell": {"a": 4.944, "c": 10.421}, "sites": [["Hf", "4a", 0, 0.25, 0.125], ["Ti", "4b", 0, 0.25, 0.625], ["O", "16f", 0.1862, 0.0172, 0.2885]], "relaxed_in": "r²SCAN", "starting_structure": "a calculated one from the Alexandria database"}, "ground_state": {"method": "r²SCAN", "program": "dft", "energy_above_hull_meV_per_atom": 19, "magnetic_order": "none"}, "notes_on_the_results": {"notes": ["Electrons, whose edge lies at a point near k = (0.53, 0.47, 0.06): 2.04 mₑ in the ab plane and 110 along c, with a harmonic mean of 3.03. Their density-of-states mass, with all bands and valleys, is 9.32 mₑ. At the edge's own wavevector, the next band lies 0.03 eV higher. Among the states within 0.1 eV of the edge, that vertical distance falls to zero.", "Two bands meet at the valence top."], "on_the_method": {"known_error": "We have no test on bands as narrow as its electrons', whose masses depend strongly on the functional, and whose real carriers often hop as small polarons, while in our tests the holes' masses of nine semiconductors were 13% off HSE06's."}}, "run_times": {"this_property": ["r²SCAN single point with band energies, 2 runs (12 atoms, 75 k-points): 4 s (bands at 1 k-point) and 9 s (bands at 67 k-points) on 4 vCPUs (AMD EPYC).", "r²SCAN single point with band energies, 4 runs (12 atoms, 75 k-points): from 6 s (bands at 259 k-points) to 10 s (bands at 282 k-points) on 16 vCPUs (AMD EPYC), summing to 32 s.", "BoltzTraP2, band interpolation and Boltzmann transport (12 atoms, 6 bands, 568 irreducible k-points): 8 s on 4 vCPUs (Intel Xeon).", "Together these used 9.9 vCPU-minutes."]}}